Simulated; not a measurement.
{"formula": "Ti2MoCo6Ni3", "space_group": "R3m", "property": "Bader charges", "method": {"name": "r²SCAN, with Bader's analysis of the density", "program": "our DFT code", "known_error": "In our tests on over 100 crystals, our DFT code's and VASP's mean charges of an element differed by 0.01 e in the median, and by about 0.3 e at most, in perchlorates, where our DFT code's match a calculation with all the electrons."}, "notes": ["A Bader charge is not an oxidation state: in a salt it's usually smaller, and in an alloy it also counts how the atoms share the space.", "Our own script averages the atoms' charges, and gives any maximum of the density on a bond between two like atoms of a non-metal or metalloid to those atoms.", "Electrons between the atoms, as in an electride, count as an atom's unless the density has a maximum there.", "The remaining notes are on the crystal's structure and ground state.", "r²SCAN puts the magnetic metals Cr, Fe and Co too low in energy beside many of their compounds, so one that has been made can seem unstable, most of all where that element is among its competing phases.", "r²SCAN can give a metal moments that are too large, or that the real one lacks, and can choose the wrong order."], "values": {"mean_charges_e": {"Ti": 1.43, "Mo": 0.69, "Co": -0.37, "Ni": -0.44}, "mean_basin_volumes_Å3": {"Ti": 8.8, "Mo": 12.9, "Co": 11.6, "Ni": 12.1}}, "structure": {"cell": {"a": 5.056, "c": 18.515}, "sites": [["Ti", "3a", 0, 0, 0], ["Ti", "3a", 0, 0, 0.2146], ["Mo", "3a", 0, 0, 0.4318], ["Co", "9b", 0.1593, 0.8407, 0.772], ["Co", "9b", 0.173, 0.827, 0.327], ["Ni", "9b", 0.1659, 0.8341, 0.5491]], "relaxed_in": "r²SCAN", "starting_structure": "a calculated one, made by putting other elements into a structure from the Materials Project or the Crystallography Open Database and relaxing it with the learned potential PET-OMat"}, "ground_state": {"method": "r²SCAN", "program": "our DFT code", "energy_above_hull_meV_per_atom": 73, "magnetic_order": "ferromagnetic"}, "run_times": {"this_property": ["Our DFT code, r²SCAN single point with Bader charges (12 atoms, 800 k-points, spin-polarised): 79 s on 16 vCPUs (AMD EPYC)."]}}